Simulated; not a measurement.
{"material": "amorphous Mg₂Nb₂O₇ on 4H-SiC", "family": "amorphous insulators on GaN and silicon carbide", "design": {"channel": "4H-SiC", "host": "Mg", "guest": "Nb", "share": 0.5, "nitrogen": 0}, "what": "one cell of amorphous Mg₂Nb₂O₇", "formula": "Mg20Nb20O70", "method": "Quenched from the melt with the learned potential PET-MAD, which also gave the vibrations, and relaxed with its cell in r²SCAN (our DFT code). The gap with vibrations is from one snapshot, so its difference from the gap at rest is noisy. A gap is at Γ. It passes over one filled level for every 20 anions, and up to as many empty ones that are spread over fewer than ten atoms. The number of empty levels that are passed over is 1 in r²SCAN, 1 in HSE06, and in dielectric-dependent PBE0 1 at rest and 2 in the snapshot. So those four gaps may not all end on the same level. With 1 empty level passed over in each, and the same filled ones, the gaps would be 3.92, 5.00, 6.00 and 5.65 eV. Our DFT code is version 0.2.0, and VASP is version 6.6.1, in our patched build r10. PET-MAD gives forces in two ways, as the gradient of its energy and by a quicker direct prediction, which needn't agree with it. This cell was quenched with the gradient, and the glasses in the method's own check against measurements with the direct forces. The optical permittivity is from r²SCAN in VASP.", "check_against_measurements": {"summary": "Barriers for holes were compared with 18 photoemission values from three groups, mostly of simple oxides on GaN. A change of insulator within one group's values was 0.63 eV off, against 1.03 eV for predicting no change, but among the metal oxides alone it was hardly better than predicting no change. Barriers for electrons failed the same check (1.6 eV off, no better than no change), and oxynitrides, the interface's own dipole and the other properties are unchecked.", "properties": {"barrier for holes": {"bar": "missed, with an error in a change of 0.63 eV, where 0.5 was allowed and predicting no change gives 1.03", "least_change_taken_as_resolved": "0.65 eV"}}, "failed": {"barrier for electrons": "an error in a change of 1.63 eV, against a bar of 0.50 and 1.60 for predicting no change"}}, "known_limit": "Against 12 measured cases on GaN and SiC, ten of this method's conduction edges were within about 0.8 eV, as often high as low. MgO's was about 3 eV too low, and that of an oxide of Al and Ti 1.5 eV too high. So a change in the barrier for electrons between insulators was no better than predicting none.", "caveats": ["By our own rule, a cell is partly crystallised if its cations' strongest Bragg peak is over half a perfect crystal's. Glassy ones have 0.15 to 0.4 of it, and some lie between.", "The hybrid's gaps of these glasses can miss those of real films by about 2 eV either way. Silica's is 9.9 eV against a measured 8.9 (Afanas'ev and Stesmans, 2000), and MgO's barriers on GaN are 2.3 eV for holes and 0.1 for electrons, against a measured 1.2 and 2.8 (Supardan and colleagues, 2019)."], "quench_ps": 15.0, "partly_crystallised": false, "density_g_cm3": 3.853, "optical_permittivity_zz": 3.641, "gap_ev": {"r2scan": 3.922, "hse06": 4.996, "dielectric_dependent_pbe0": 5.998, "dielectric_dependent_pbe0_with_vibrations": 5.831}, "cations": {"Mg": {"anions_around": 4.95, "median_bond_angstrom": 2.044}, "Nb": {"anions_around": 5.3, "median_bond_angstrom": 1.907}}, "largest_force_left_ev_angstrom": 0.043, "structure_from_learned_potential": {"lattice_angstrom": [[11.49, 0.0, 0.0], [0.0, 11.49, 0.0], [0.0, 0.0, 11.49]], "sites_fractional": [["Mg", 0.3348, 0.1606, 0.4295], ["O", 0.928, 0.564, 0.9053], ["O", 0.4205, 0.2719, 0.5367], ["Mg", 0.3316, 0.3513, 0.6719], ["O", 0.5063, 0.8, 0.9856], ["O", 0.9368, 0.054, 0.245], ["O", 0.5473, 0.9748, 0.1595], ["Nb", 0.6108, 0.4048, 0.8574], ["O", 0.7283, 0.7369, 0.4608], ["O", 0.0448, 0.5499, 0.2947], ["O", 0.4853, 0.1086, 0.3386], ["O", 0.9815, 0.703, 0.0914], ["O", 0.2543, 0.6727, 0.0285], ["O", 0.6326, 0.9376, 0.578], ["Nb", 0.524, 0.9732, 0.4633], ["Mg", 0.78, 0.0625, 0.5865], ["Nb", 0.1544, 0.2262, 0.8289], ["O", 0.0505, 0.3365, 0.8917], ["Mg", 0.3325, 0.8199, 0.9708], ["Nb", 0.4166, 0.0681, 0.1805], ["O", 0.1343, 0.4869, 0.0685], ["Mg", 0.9511, 0.8774, 0.1361], ["Mg", 0.6161, 0.286, 0.106], ["O", 0.3899, 0.7605, 0.8052], ["Nb", 0.6445, 0.5981, 0.0985], ["O", 0.5535, 0.5658, 0.8755], ["O", 0.6423, 0.7583, 0.1903], ["O", 0.5508, 0.5634, 0.356], ["O", 0.6563, 0.4054, 0.5201], ["Nb", 0.1183, 0.8184, 0.7752], ["Nb", 0.8733, 0.1195, 0.1071], ["O", 0.3578, 0.4195, 0.0068], ["O", 0.5752, 0.2571, 0.9278], ["O", 0.1242, 0.6637, 0.8445], ["Mg", 0.8331, 0.7078, 0.843], ["Mg", 0.0151, 0.8457, 0.5111], ["O", 0.7906, 0.9272, 0.086], ["Nb", 0.0628, 0.6109, 0.9876], ["O", 0.094, 0.9179, 0.6431], ["O", 0.2901, 0.5103, 0.2582], ["O", 0.6592, 0.1659, 0.4926], ["Nb", 0.3686, 0.6617, 0.6544], ["Mg", 0.0386, 0.1909, 0.2839], ["O", 0.9816, 0.0192, 0.0128], ["O", 0.9252, 0.1801, 0.5821], ["Mg", 0.9074, 0.6309, 0.246], ["Mg", 0.3781, 0.2549, 0.9627], ["Nb", 0.2224, 0.8935, 0.2682], ["Nb", 0.8927, 0.5667, 0.563], ["O", 0.7111, 0.6985, 0.986], ["Mg", 0.6777, 0.7705, 0.6195], ["O", 0.2797, 0.0538, 0.2895], ["O", 0.318, 0.7704, 0.2514], ["Nb", 0.552, 0.7246, 0.8413], ["Nb", 0.3227, 0.5427, 0.0982], ["Mg", 0.1737, 0.6152, 0.522], ["O", 0.8075, 0.6417, 0.6751], ["Nb", 0.5756, 0.2762, 0.5854], ["O", 0.1593, 0.1542, 0.4819], ["O", 0.1539, 0.303, 0.6717], ["O", 0.6483, 0.443, 0.0367], ["O", 0.0102, 0.3218, 0.3934], ["O", 0.4877, 0.8352, 0.4073], ["O", 0.6858, 0.7969, 0.7901], ["O", 0.6368, 0.3359, 0.282], ["O", 0.4492, 0.2078, 0.1128], ["O", 0.1687, 0.2954, 0.2334], ["O", 0.4799, 0.5954, 0.1263], ["O", 0.3753, 0.019, 0.5264], ["O", 0.1991, 0.8979, 0.8891], ["O", 0.0114, 0.673, 0.5273], ["O", 0.2063, 0.1872, 0.9924], ["Nb", 0.6727, 0.4696, 0.3641], ["O", 0.7567, 0.3944, 0.8061], ["O", 0.2112, 0.73, 0.6539], ["Nb", 0.1489, 0.4355, 0.3215], ["Nb", 0.0487, 0.2667, 0.5438], ["O", 0.183, 0.4471, 0.4787], ["O", 0.9563, 0.4362, 0.6339], ["O", 0.896, 0.7981, 0.286], ["O", 0.3247, 0.9704, 0.0828], ["O", 0.7215, 0.1619, 0.16], ["O", 0.8091, 0.1644, 0.9428], ["O", 0.5225, 0.3806, 0.721], ["O", 0.5353, 0.6839, 0.6635], ["O", 0.8708, 0.9335, 0.4991], ["O", 0.795, 0.0327, 0.7556], ["O", 0.7519, 0.5537, 0.2145], ["Mg", 0.926, 0.42, 0.8105], ["Mg", 0.6584, 0.156, 0.3191], ["O", 0.6748, 0.9811, 0.3488], ["O", 0.1184, 0.8967, 0.15], ["O", 0.6154, 0.1739, 0.7107], ["O", 0.3207, 0.2452, 0.8049], ["Mg", 0.4282, 0.6822, 0.3493], ["O", 0.3293, 0.5182, 0.697], ["Mg", 0.2054, 0.9935, 0.542], ["Mg", 0.1078, 0.3154, 0.0646], ["Nb", 0.6413, 0.8722, 0.075], ["Mg", 0.9363, 0.007, 0.8466], ["O", 0.3415, 0.6513, 0.4931], ["O", 0.1493, 0.8823, 0.4133], ["O", 0.0783, 0.0925, 0.8001], ["O", 0.8303, 0.5252, 0.4185], ["Mg", 0.1575, 0.0153, 0.0141], ["O", 0.9627, 0.2511, 0.1293], ["O", 0.9597, 0.8299, 0.8223], ["Nb", 0.687, 0.1108, 0.8515], ["Nb", 0.7821, 0.8624, 0.3827], ["O", 0.6154, 0.9965, 0.9324]]}, "structure_after_r2scan": {"lattice_angstrom": [[10.957, 0.317, 0.254], [0.317, 11.569, 0.115], [0.254, 0.115, 11.795]], "sites_fractional": [["Mg", 0.3437, 0.1719, 0.4412], ["O", 0.934, 0.5729, 0.8957], ["O", 0.43, 0.2779, 0.5377], ["Mg", 0.3356, 0.3545, 0.672], ["O", 0.4784, 0.803, 0.9771], ["O", 0.8764, 0.0898, 0.2646], ["O", 0.5322, 0.9644, 0.1595], ["Nb", 0.5898, 0.4128, 0.8553], ["O", 0.7596, 0.7282, 0.4816], ["O", 0.052, 0.5374, 0.2745], ["O", 0.4971, 0.1119, 0.3368], ["O", 0.9833, 0.6958, 0.0896], ["O", 0.2472, 0.6607, 0.049], ["O", 0.6602, 0.9318, 0.5671], ["Nb", 0.5396, 0.9792, 0.4627], ["Mg", 0.7946, 0.0601, 0.6], ["Nb", 0.1489, 0.2324, 0.826], ["O", 0.029, 0.3376, 0.8872], ["Mg", 0.3138, 0.8179, 0.0587], ["Nb", 0.4131, 0.0828, 0.1919], ["O", 0.1424, 0.4705, 0.0441], ["Mg", 0.9512, 0.8596, 0.1319], ["Mg", 0.6033, 0.2934, 0.1035], ["O", 0.3573, 0.78, 0.7638], ["Nb", 0.6488, 0.5934, 0.0916], ["O", 0.5366, 0.5807, 0.8666], ["O", 0.604, 0.7466, 0.1796], ["O", 0.5555, 0.5612, 0.3472], ["O", 0.6685, 0.3997, 0.5106], ["Nb", 0.1533, 0.8151, 0.7975], ["Nb", 0.8537, 0.1125, 0.1041], ["O", 0.3952, 0.4216, 0.9732], ["O", 0.5765, 0.2537, 0.9196], ["O", 0.1584, 0.6536, 0.8495], ["Mg", 0.8327, 0.7169, 0.8422], ["Mg", 0.064, 0.8256, 0.5527], ["O", 0.7819, 0.915, 0.0857], ["Nb", 0.0691, 0.6067, 0.98], ["O", 0.1272, 0.9255, 0.678], ["O", 0.2997, 0.4533, 0.2324], ["O", 0.6676, 0.1577, 0.4861], ["Nb", 0.3628, 0.6682, 0.618], ["Mg", 0.986, 0.2139, 0.276], ["O", 0.9854, 0.0076, 0.0351], ["O", 0.9232, 0.1889, 0.5976], ["Mg", 0.9062, 0.6283, 0.2457], ["Mg", 0.3799, 0.2524, 0.9563], ["Nb", 0.2232, 0.9148, 0.292], ["Nb", 0.8833, 0.5849, 0.547], ["O", 0.7155, 0.7023, 0.9895], ["Mg", 0.68, 0.7692, 0.629], ["O", 0.2799, 0.0731, 0.3114], ["O", 0.3272, 0.7949, 0.2349], ["Nb", 0.5115, 0.7375, 0.831], ["Nb", 0.3267, 0.5188, 0.0856], ["Mg", 0.1774, 0.5703, 0.5344], ["O", 0.8203, 0.6542, 0.6812], ["Nb", 0.5902, 0.2739, 0.5811], ["O", 0.1696, 0.1659, 0.5058], ["O", 0.1453, 0.3143, 0.6773], ["O", 0.645, 0.4436, 0.0277], ["O", 0.9941, 0.3212, 0.3976], ["O", 0.4898, 0.8465, 0.4137], ["O", 0.6589, 0.7985, 0.793], ["O", 0.6606, 0.3298, 0.2738], ["O", 0.4344, 0.2203, 0.1163], ["O", 0.1334, 0.2839, 0.2174], ["O", 0.4736, 0.5837, 0.1232], ["O", 0.3943, 0.0358, 0.5403], ["O", 0.2083, 0.8823, 0.9287], ["O", 0.0196, 0.6629, 0.5046], ["O", 0.2045, 0.2027, 0.9867], ["Nb", 0.6838, 0.4622, 0.3553], ["O", 0.7453, 0.4115, 0.8056], ["O", 0.187, 0.7202, 0.6397], ["Nb", 0.1465, 0.4136, 0.3097], ["Nb", 0.0437, 0.2783, 0.5471], ["O", 0.1832, 0.4182, 0.4645], ["O", 0.9504, 0.4481, 0.6168], ["O", 0.8878, 0.7928, 0.2848], ["O", 0.2991, 0.9949, 0.1124], ["O", 0.6862, 0.1461, 0.1375], ["O", 0.8163, 0.1433, 0.9353], ["O", 0.5193, 0.3789, 0.7177], ["O", 0.5297, 0.6854, 0.6497], ["O", 0.9103, 0.9264, 0.5091], ["O", 0.8008, 0.0139, 0.7635], ["O", 0.7601, 0.5462, 0.2004], ["Mg", 0.9202, 0.4394, 0.795], ["Mg", 0.6866, 0.1452, 0.3105], ["O", 0.6903, 0.969, 0.3479], ["O", 0.0892, 0.9074, 0.2155], ["O", 0.6391, 0.1728, 0.7042], ["O", 0.3227, 0.2466, 0.8016], ["Mg", 0.4555, 0.7083, 0.3233], ["O", 0.316, 0.5208, 0.6488], ["Mg", 0.2188, 0.009, 0.5637], ["Mg", 0.0804, 0.3143, 0.0551], ["Nb", 0.6294, 0.8639, 0.0666], ["Mg", 0.9417, 0.0007, 0.8635], ["O", 0.3403, 0.6624, 0.4651], ["O", 0.1809, 0.8958, 0.4452], ["O", 0.0894, 0.0882, 0.8308], ["O", 0.8343, 0.5305, 0.4028], ["Mg", 0.1631, 0.0353, 0.0007], ["O", 0.9277, 0.2511, 0.1144], ["O", 0.9802, 0.8241, 0.8411], ["Nb", 0.6842, 0.1052, 0.8526], ["Nb", 0.808, 0.8635, 0.4074], ["O", 0.6049, 0.9939, 0.934]]}, "run_times": ["r²SCAN and HSE06 on the channel's crystal in our DFT code (8 atoms): 8 s on 16 vCPUs (Intel Xeon).", "melt and quench of the insulator on the channel with PET-MAD, 10 runs (279 atoms): 679 to 2,061 s each on 16 vCPUs (AMD EPYC, Intel Xeon).", "r²SCAN relaxation of the stack in our DFT code, 10 runs (375 atoms): 231 to 369 s each on 16 vCPUs (AMD EPYC, Intel Xeon).", "melt, quench and vibrations of the glass with PET-MAD, on its energy's gradient, 6 runs (110 atoms): 4,148 to 4,518 s each on 4 vCPUs (AMD EPYC).", "r²SCAN relaxation of the glass in our DFT code, 6 runs (110 atoms): 170 to 470 s each on 16 vCPUs (AMD EPYC, Intel Xeon).", "levels of the glass in our DFT code, once with HSE06 and twice with dielectric-dependent PBE0, 6 runs (110 atoms): 297 to 519 s each on 16 vCPUs (AMD EPYC)."]}